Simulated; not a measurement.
{"formula": "Y6Pd5Au", "space_group": "Immm", "property": "electric field gradients and quadrupole couplings", "method": {"name": "r²SCAN", "program": "dft", "known_error": "In our tests on 74 crystals, 83 quadrupole couplings of various elements lay typically 10% from the measured ones, and within 25% four times in five, though small ones can be far off."}, "notes": ["Spin–orbit coupling is left out, which can move the gradients at and beside Au. In our tests it moved some heavy elements' by next to nothing, and Bi's in Bi₂Se₃ by over half."], "caution": "Some of these results are doubtful; see the notes after them.", "structure": {"cell": {"a": 4.971, "b": 7.021, "c": 14.906}, "sites": [["Y", "4g", 0, 0.2468, 0], ["Y", "8l", 0, 0.2515, 0.3319], ["Pd", "2b", 0, 0.5, 0.5], ["Pd", "4i", 0, 0, 0.1663], ["Pd", "4j", 0.5, 0, 0.3333], ["Au", "2c", 0.5, 0.5, 0]], "relaxed_in": "r²SCAN", "starting_structure": "a calculated one from the Alexandria database"}, "values": {"sites": null}, "ground_state": {"method": "r²SCAN", "program": "dft", "energy_above_hull_meV_per_atom": 40, "magnetic_order": "none"}, "notes_on_the_results": {"notes": ["The gradients are for atoms at rest. Vzz is the tensor's principal value of largest size, in 10²¹ V/m², and η its asymmetry. C_Q is the size of eQVzz/h, for ¹⁹⁷Au, which has spin 3/2 and Q = +547 mb (Stone, IAEA, INDC(NDS)-0833, 2021). A site's number counts its element's sites in the structure's order. None is given as a value, since a gradient at Au didn't settle.", "The gradient at Au didn't settle, since its Vzz of about −0.66 changes by 0.25 on a coarser mesh of k-points.", "Vzz at other sites: Y1 −0.26, Y2 −0.16, Pd1 +0.77, Pd2 +0.07, Pd3 −0.40. Vzz at Y and Pd2 is unsure, since it changes much with the k-points.", "At another element's site that isn't called unsure, a coarser mesh of k-points may change the gradient by up to a quarter, or by 0.04 × 10²¹ V/m² where it is small."]}, "run_times": {"this_property": ["r²SCAN single point with electric field gradients, 2 runs (12 atoms, 800 eV cutoff): 24 s (360 k-points) and 52 s (960 k-points) on 16 vCPUs (AMD EPYC)."]}}